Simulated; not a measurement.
{"formula": "LiV4OF11", "space_group": "P1", "property": "refractive index and optical absorption", "method": {"name": "r²SCAN+U by independent particles, moved to HSE06's gap, without excitons, local fields, phonons or spin–orbit coupling", "program": "dft", "known_error": "We have no test on magnets, and in our tests on 54 other crystals with direct gaps over 1.2 eV, it missed the refractive index measured below the gap by 3% on average."}, "notes": ["HSE06 can hold up moments and open a false gap in a compound that is really a metal, as many with one d electron or a mixed valence are.", "The onsets share the error of HSE06's gap. In our tests on seven magnetic oxides of Ti or V, HSE06's gap was 0.9 to 2.2 eV wider than the measured one.", "Coordinates of k are in the reciprocal axes of the conventional cell.", "The remaining notes are on the crystal's structure and ground state.", "In our tests on five chlorides and bromides, the gap in r²SCAN with a U was up to 1.5 eV too narrow. We have tested no fluoride, whose gap may be several eV too narrow.", "r²SCAN+U can choose the wrong magnetic order, or give one to a crystal that really has none."], "caution": "Some of these results are doubtful; see the notes after them.", "values": {"refractive_index_at_long_wavelengths": 1.77, "electronic_permittivity": 3.13, "refractive_index_at_589_nm": 2.03, "refractive_index_at_589_nm_by_polarisation": {"at 45° from a": 1.64, "nearly perpendicular to the ab plane": 2.14, "at 45° from b": 2.27}, "birefringence_at_long_wavelengths": 0.377, "birefringence_at_589_nm": 0.633, "abbe_number": null, "onset_of_direct_absorption_at_1_per_μm_eV": 2.21, "onset_above_band_gap_eV": 0.23, "onset_of_direct_absorption_at_10_per_μm_eV": 2.27, "direct_absorption_at_589_nm_per_μm": 0, "efficiency_of_an_ideal_solar_cell_0.5_μm_thick_by_direct_absorption_percent": 16.6}, "structure": {"cell": {"a": 5.054, "b": 5.394, "c": 7.434, "alpha": 94.99, "beta": 90.79, "gamma": 90.53}, "sites": [["Li", "1a", 0.0027, 0.0013, -0.004], ["V", "1a", 0.0028, 0.4181, 0.3134], ["V", "1a", 0.001, 0.4383, 0.8095], ["V", "1a", 0.4777, 0.8985, 0.8052], ["V", "1a", 0.5048, 0.9133, 0.3084], ["O", "1a", 0.1888, 0.7219, 0.8609], ["F", "1a", 0.1207, 0.401, 0.5532], ["F", "1a", 0.1858, 0.0911, 0.2331], ["F", "1a", 0.2796, 0.2101, 0.8813], ["F", "1a", 0.3126, 0.5997, 0.2493], ["F", "1a", 0.3841, 0.9215, 0.5509], ["F", "1a", 0.6377, 0.91, 0.0591], ["F", "1a", 0.6796, 0.5912, 0.7371], ["F", "1a", 0.6883, 0.2321, 0.3625], ["F", "1a", 0.8054, 0.1033, 0.7734], ["F", "1a", 0.8165, 0.7372, 0.3719], ["F", "1a", 0.8807, 0.4112, 0.0665]], "relaxed_in": "r²SCAN+U (U = 1 eV on V)", "starting_structure": "a calculated one from the Alexandria database"}, "ground_state": {"method": "r²SCAN+U", "program": "dft", "energy_above_hull_meV_per_atom": 36, "magnetic_order": "ferromagnetic", "kind_of_order_is_decided_in_this_method": false}, "notes_on_the_results": {"notes": ["Every transition is moved up by 1.57 eV, which makes the least direct gap 2.13 eV, as in HSE06. The band gap in HSE06 is 1.98 eV, and without phonons nothing is absorbed between the two. The calculated cell is nearly 2 copies of a smaller one, whose bands it folds together, so the least direct gap here may be an indirect gap of that smaller cell.", "The transition across r²SCAN+U's least direct gap, at the zone-boundary point k = (0.5, 0.5, −0.5) in this cell's folded zone, is forbidden or nearly so: its Kane energy 2|p|²/m is under 0.01 eV. No transition at that point up to 3.0 eV higher has a mean Kane energy of 1 eV.", "Some polarisation reaches 1 per μm at 2.17 eV, and at 2.63 eV all of them do, a spread of 0.46 eV. The first polarisation lies at 8° from c and the last at 31° from b, 77° apart.", "Up to 9 eV, the mean ε₂, smoothed by 0.1 eV, has 6 peaks, of which the lowest in energy and the most prominent are 1.2 at 2.3 eV, 3.3 at 3.0 eV, 2.7 at 3.4 eV and 1.2 at 7.5 eV.", "The mean index rises by 0.0560 from 656 to 486 nm, for an Abbe number of 18.5, which doesn't count, since the crystal absorbs at or near those wavelengths.", "Sunlight (AM1.5G) offers 15.1 mA/cm² above the band gap of 1.98 eV, of which a film 500 nm thick on a mirror, with no reflection at its front, absorbs 10.8 by direct transitions. With only the radiative loss of a perfect absorber with that gap, a film's efficiency would be 16.6%. That is as uncertain as the absorption near the edge.", "The shift exceeds the gap that it corrects, so the strength of the absorption near the edge is uncertain. Where that absorption is strong, the index is uncertain too, even at long wavelengths. In a magnet one shift for all transitions is crude, and those within an ion's own shell, which colour many such crystals, are missing.", "The remaining notes are on the crystal's structure and ground state.", "The magnetic order is undecided, since the lowest states are too close to rank with confidence.", "The gap depends on the order: in r²SCAN+U and on the same k-points, another state, with opposed spins and no net moment, has a gap that is 0.07 eV wider."]}, "run_times": {"this_property": ["HSE06 single point with band energies (17 atoms, 32 k-points, bands at 3 k-points, spin-polarised): 2.1 min on 16 vCPUs (Intel Xeon).", "r²SCAN+U single point with independent-particle optics (17 atoms, 192 k-points, 96-point k-mesh for the optics, 140 bands, k·p interpolation between the k-points, spin-polarised): 80 s on 16 vCPUs (AMD EPYC).", "r²SCAN+U single point with independent-particle optics (17 atoms, 192 k-points, 1 k-point for the optics, 42 empty bands, spin-polarised): 4.5 min on 16 vCPUs (Intel Xeon).", "Together these used 2.1 vCPU-hours."]}}